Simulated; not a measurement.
{"material": "AuZn on AlN(0001)", "family": "contacts to nitride semiconductors", "design": {"semiconductor": "AlN", "face": "(0001)", "contact": "AuZn"}, "name": "AuZn on AlN(0001)", "semiconductor": "AlN", "semiconductor_face": "(0001)", "contact": "AuZn", "contact_structure": "relaxed from COD 1510322", "contact_space_group": "Pm-3m", "spin": "none, so any magnetic order is left out", "terminating_element": null, "segregated_element": null, "method": "Periodic cells of alternating semiconductor and contact, each with two interfaces and its own orientation of the contact, which takes the strain. The learned potential PET-MAD chose each cell's endings and arrangement. Our DFT code then relaxed all but the semiconductor's middle in r²SCAN (PAW, 480 eV). That build's own runs of the bulk crystals set its energies and levels against tables of the crystals' lattices, energies of formation and HSE06 band edges. Those tables and the comparison with measurements were made beforehand, with older builds of our DFT code. The potential searched each cell twice, on slabs with 6 and with 12 Å of the contact, and the first structure was kept unless the second was over 0.02 J/m² lower by that potential. A barrier joins r²SCAN's Fermi level to the bulk's HSE06 band edges through the electrostatic potential in that middle, with spin–orbit coupling in the valence edge. It is the named face's, and the interface energy is the mean of that face's and the opposite one's. The interface energy is against the bulk semiconductor and the strained contact, whose strain energy is the learned potential's, at the chemical potentials given, which are in the middle of any range that is left free, and against the pure element for any added atoms. That with no reservoir has each cell at the potentials that favour it least, of those that the two crystals allow. A relaxation has settled once its forces are under 0.12 eV/Å and the next step promises under 0.03 eV, or once they are under 0.35 eV/Å and two steps have gained under 0.03 eV.", "check_against_measurements": {"summary": "This method failed its comparison with measurements on such contacts. Against published electron barriers of 13 contacts on GaN and AlN, it was 1.16 eV off (root mean square), though studies of n-type and p-type layers differ by more than that among themselves. Within one study, the difference between two contacts was 1.00 eV off, which is worse than the 0.42 eV of predicting none. AlGaN₂, BN, most compounds and interface energies are unchecked. That comparison came before the search was made to favour stoichiometric faces, and a rerun of most of its cases was still worse than predicting none. The calculated gaps of GaN and AlN are 3.15 and 5.61 eV, against a measured 3.43 (Liu et al., MRS Proceedings) and 6.02 (Physical Review B 82, 075208, 2010). So these values are this method's, and aren't known to be a real contact's.", "properties": {}}, "notes": ["on this polar face the barrier is rough, as the potential's slope in the semiconductor's middle is followed in a straight line to the face", "every interface is clean and at 0 K; the search lets the outer 3 to 4 Å of each crystal mix, which for a reactive metal can take up most or all of the contact, as that may be only 11 Å thick", "the search is short and can miss the lowest arrangement, and the barriers have no image lowering or band bending", "the k-mesh is shifted to leave out the zone's centre, so states at a band's very edge aren't sampled; a negative barrier means that the Fermi level lies in the band, and its size is rough", "VASP supplied the band edges' small steps from the k-mesh to the true extrema, and the spin–orbit shift", "in choosing the cells, any more or less N than a stoichiometric face has was priced at whichever end of the semiconductor's range of chemical potentials favours it least", "the search could add or remove outer atoms, so the element that meets the contact needn't be the one that usually ends this face"], "caution": "Some of these results are doubtful; see the notes after them.", "electron_barrier_eV": 2.33, "hole_barrier_eV": 3.28, "hse06_band_gap_eV": 5.61, "interface_energy_J_per_m2": 1.39, "interface_energy_with_no_reservoir_J_per_m2": 1.46, "values_are": "means over the cells", "cells_without_a_result": 0, "barrier_standard_error_eV": 0.19, "barrier_standard_error_is": "from the 0.27 eV by which such a contact's cells usually scatter", "chemical_potentials_against_the_elements_eV": {"Al": -1.63, "N": -1.63, "Au": -0.22, "Zn": -0.22}, "cells": [{"contact_face": "(111)", "contact_strains_percent": [4.6, 4.6], "area_angstrom2": 75.2, "formula": "Al81Au27N81Zn30", "electron_barrier_eV": 2.46, "hole_barrier_eV": 3.15, "interface_energy_J_per_m2": 1.52, "rough_electron_barrier_at_the_opposite_face_eV": 3.37, "k_mesh": [4, 4, 1], "largest_force_eV_per_angstrom": 0.063, "relaxation_settled": true, "thickest_mixed_layer_angstrom": 0.0, "contact_atoms": 57, "contact_atoms_over_3.6_angstrom_from_the_semiconductors": 36, "structure_from_the_learned_potential": {"lattice_angstrom": [[9.318, 0.0, 0.0], [-4.659, 8.069, 0.0], [2.365, 4.22, 35.426]], "species": ["Zn", "Au", "Zn", "Au", "Au", "Au", "Au", "Au", "Au", "Au", "Zn", "Zn", "Zn", "Zn", "Zn", "Zn", "Zn", "Zn", "N", "N", "N", "N", "N", "N", "N", "N", "N", "Al", "Al", "Al", "Al", "Al", "Al", "Al", "Al", "Al", "N", "N", "N", "N", "N", "N", "N", "N", "N", "Al", "Al", "Al", "Al", "Al", "Al", "Al", "Al", "Al", "N", "N", "N", "N", "N", "N", "N", "N", "N", "Al", "Al", "Al", "Al", "Al", "Al", "Al", "Al", "Al", "N", "N", "N", "N", "N", "N", "N", "N", "N", "Al", "Al", "Al", "Al", "Al", "Al", "Al", "Al", "Al", "N", "N", "N", "N", "N", "N", "N", "N", "N", "Al", "Al", "Al", "Al", "Al", "Al", "Al", "Al", "Al", "N", "N", "N", "N", "N", "N", "N", "N", "N", "Al", "Al", "Al", "Al", "Al", "Al", "Al", "Al", "Al", "N", "N", "N", "N", "N", "N", "N", "N", "N", "Al", "Al", "Al", "Al", "Al", "Al", "Al", "Al", "Al", "N", "N", "N", "N", "N", "N", "N", "N", "N", "Al", "Al", "Al", "Al", "Al", "Al", "Al", "Al", "Al", "N", "N", "N", "N", "N", "N", "N", "N", "N", "Al", "Al", "Al", "Al", "Al", "Al", "Al", "Al", "Al", "Au", "Au", "Au", "Au", "Au", "Au", "Au", "Zn", "Zn", "Zn", "Zn", "Zn", "Zn", "Zn", "Zn", "Au", "Au", "Au", "Au", "Zn", "Zn", "Zn", "Zn", "Au", "Au", "Au", "Au", "Zn", "Zn", "Zn", "Zn", "Au", "Au", "Au", "Au", "Zn", "Zn", "Zn", "Zn"], "cartesian_positions_angstrom": [[0.898, 4.034, -14.46], [1.161, 1.23, -14.595], [3.77, 1.179, -14.367], [7.739, 0.485, -14.11], [-1.583, 4.689, -14.086], [3.533, 3.928, -14.314], [0.292, 6.894, -13.991], [4.952, 6.38, -13.948], [5.992, 2.559, -14.114], [1.47, 2.649, -12.338], [-1.467, 8.106, -12.224], [6.175, 0.081, -12.185], [-1.444, 2.651, -12.27], [3.138, 5.332, -12.221], [6.252, 5.304, -12.134], [0.166, 0.204, -12.187], [0.07, 5.157, -12.139], [4.383, 2.709, -12.154], [-1.558, 8.048, -10.271], [6.205, 0.012, -10.257], [3.104, 5.396, -10.274], [6.213, 5.357, -10.222], [-1.55, 2.682, -10.275], [-4.646, 8.074, -10.248], [0.007, 5.365, -10.221], [4.637, 2.688, -10.241], [1.56, 2.692, -10.15], [0.0, 7.163, -9.674], [-3.106, 7.164, -9.664], [3.111, 7.186, -9.687], [6.212, 1.806, -9.68], [1.566, 4.486, -9.647], [4.645, 4.482, -9.654], [-1.545, 4.461, -9.651], [3.098, 1.772, -9.646], [-0.004, 1.796, -9.652], [0.001, 7.172, -7.781], [-3.104, 7.168, -7.774], [3.106, 7.175, -7.789], [6.21, 1.798, -7.784], [4.652, 4.483, -7.77], [-1.552, 4.476, -7.764], [1.562, 4.49, -7.757], [3.11, 1.779, -7.758], [-0.008, 1.791, -7.759], [6.212, 0.002, -7.182], [0.002, 5.379, -7.171], [4.658, 2.687, -7.17], [4.658, 8.067, -7.174], [1.553, 2.688, -7.175], [-1.551, 8.06, -7.165], [6.212, 5.375, -7.172], [3.107, 5.388, -7.164], [7.761, 2.685, -7.164], [0.0, -0.003, -5.277], [-1.555, 2.687, -5.271], [-3.106, 5.378, -5.277], [3.106, -0.005, -5.272], [1.554, 2.689, -5.275], [-0.001, 5.379, -5.275], [6.212, 0.0, -5.282], [4.659, 2.689, -5.275], [3.108, 5.382, -5.272], [3.105, 7.174, -4.679], [6.21, 1.792, -4.678], [4.659, 4.482, -4.679], [-3.107, 7.17, -4.679], [0.001, 1.792, -4.681], [-1.553, 4.482, -4.679], [0.002, 7.172, -4.679], [3.105, 1.791, -4.681], [1.553, 4.482, -4.681], [3.106, 7.173, -2.781], [6.212, 1.793, -2.781], [4.659, 4.483, -2.781], [-3.106, 7.173, -2.781], [0.0, 1.793, -2.781], [-1.553, 4.483, -2.781], [0.0, 7.173, -2.781], [3.106, 1.793, -2.781], [1.553, 4.483, -2.781], [0.0, 0.0, -2.193], [-1.553, 2.69, -2.193], [-3.106, 5.38, -2.193], [3.106, 0.0, -2.193], [1.553, 2.69, -2.193], [0.0, 5.38, -2.193], [6.212, 0.0, -2.193], [4.659, 2.69, -2.193], [3.106, 5.38, -2.193], [0.0, 0.0, -0.294], [-1.553, 2.69, -0.294], [-3.106, 5.38, -0.294], [3.106, 0.0, -0.294], [1.553, 2.69, -0.294], [0.0, 5.38, -0.294], [6.212, 0.0, -0.294], [4.659, 2.69, -0.294], [3.106, 5.38, -0.294], [3.106, 7.173, 0.294], [6.212, 1.793, 0.294], [4.659, 4.483, 0.294], [-3.106, 7.173, 0.294], [0.0, 1.793, 0.294], [-1.553, 4.483, 0.294], [0.0, 7.173, 0.294], [3.106, 1.793, 0.294], [1.553, 4.483, 0.294], [3.106, 7.173, 2.193], [6.212, 1.793, 2.193], [4.659, 4.483, 2.193], [-3.106, 7.173, 2.193], [0.0, 1.793, 2.193], [-1.553, 4.483, 2.193], [0.0, 7.173, 2.193], [3.106, 1.793, 2.193], [1.553, 4.483, 2.193], [0.0, 0.0, 2.781], [-1.553, 2.69, 2.781], [-3.106, 5.38, 2.781], [3.106, 0.0, 2.781], [1.553, 2.69, 2.781], [0.0, 5.38, 2.781], [6.212, 0.0, 2.781], [4.659, 2.69, 2.781], [3.106, 5.38, 2.781], [-0.002, 0.001, 4.693], [-1.554, 2.688, 4.692], [-3.103, 5.381, 4.694], [3.109, -0.001, 4.691], [1.551, 2.689, 4.69], [0.001, 5.384, 4.692], [6.209, -0.002, 4.69], [4.661, 2.689, 4.693], [3.105, 5.382, 4.693], [3.101, 7.178, 5.264], [6.215, 1.787, 5.265], [4.659, 4.484, 5.251], [-3.104, 7.178, 5.258], [-0.002, 1.794, 5.265], [-1.548, 4.482, 5.26], [0.001, 7.174, 5.275], [3.105, 1.791, 5.255], [1.55, 4.483, 5.258], [4.661, 4.488, 7.167], [-3.104, 7.183, 7.173], [3.106, 1.794, 7.166], [-0.004, 1.795, 7.187], [3.097, 7.182, 7.185], [6.216, 1.783, 7.185], [1.554, 4.483, 7.173], [-1.544, 4.48, 7.178], [0.002, 7.173, 7.208], [4.662, 2.686, 7.706], [-3.096, 5.387, 7.701], [3.102, 5.387, 7.712], [-4.662, 8.068, 7.737], [1.557, 2.691, 7.728], [7.759, 2.691, 7.75], [3.104, 0.011, 7.745], [1.551, 8.07, 7.787], [0.006, 5.373, 7.753], [4.662, 2.703, 9.62], [6.214, 5.387, 9.618], [-4.666, 8.063, 9.67], [3.113, 5.382, 9.639], [1.559, 2.684, 9.656], [7.752, 2.689, 9.689], [3.093, 0.031, 9.682], [1.54, 8.064, 9.759], [0.021, 5.353, 9.693], [-0.002, 1.793, 10.221], [4.672, 4.488, 10.118], [3.136, 1.822, 10.279], [-3.104, 7.155, 10.262], [3.108, 7.147, 10.307], [1.588, 4.478, 10.271], [6.175, 1.819, 10.323], [-1.576, 4.5, 10.284], [-0.046, 7.152, 10.314], [6.863, 3.422, 12.59], [4.775, 7.069, 12.563], [2.323, 3.187, 12.531], [4.686, 1.54, 12.63], [-1.593, 6.297, 12.403], [2.142, 6.018, 12.653], [-0.05, 1.783, 12.802], [4.454, 4.455, 12.97], [2.278, 0.572, 13.219], [7.058, 0.524, 13.11], [0.051, 4.425, 13.179], [0.219, 7.248, 13.986], [3.589, 2.532, 14.99], [-3.16, 5.707, 14.33], [-1.117, 2.551, 15.103], [3.785, 5.133, 15.513], [5.933, 1.271, 15.462], [-0.953, 5.165, 15.623], [1.274, 1.347, 15.542], [6.099, 3.856, 16.173], [3.639, 7.936, 15.915], [1.506, 3.975, 16.029], [-1.045, 8.018, 16.258], [1.411, 6.592, 16.302], [4.364, 2.557, 17.647], [-3.364, 6.76, 16.634], [-0.244, 2.808, 17.638], [4.452, 5.282, 18.269], [6.786, 1.454, 18.137], [-0.107, 5.38, 18.405], [2.085, 1.317, 18.234], [-0.06, 8.018, 18.737], [2.151, 3.946, 18.818], [4.347, 8.117, 18.578], [6.85, 4.178, 18.742], [2.171, 6.701, 18.899], [4.84, 3.115, 20.173], [-2.396, 6.844, 19.026], [0.216, 2.364, 20.191]]}, "structure_relaxed_in_r2scan": {"lattice_angstrom": [[9.318, 0.0, 0.0], [-4.659, 8.069, 0.0], [2.194, 4.635, 35.154]], "species": ["Zn", "Au", "Zn", "Au", "Au", "Au", "Au", "Au", "Au", "Au", "Zn", "Zn", "Zn", "Zn", "Zn", "Zn", "Zn", "Zn", "N", "N", "N", "N", "N", "N", "N", "N", "N", "Al", "Al", "Al", "Al", "Al", "Al", "Al", "Al", "Al", "N", "N", "N", "N", "N", "N", "N", "N", "N", "Al", "Al", "Al", "Al", "Al", "Al", "Al", "Al", "Al", "N", "N", "N", "N", "N", "N", "N", "N", "N", "Al", "Al", "Al", "Al", "Al", "Al", "Al", "Al", "Al", "N", "N", "N", "N", "N", "N", "N", "N", "N", "Al", "Al", "Al", "Al", "Al", "Al", "Al", "Al", "Al", "N", "N", "N", "N", "N", "N", "N", "N", "N", "Al", "Al", "Al", "Al", "Al", "Al", "Al", "Al", "Al", "N", "N", "N", "N", "N", "N", "N", "N", "N", "Al", "Al", "Al", "Al", "Al", "Al", "Al", "Al", "Al", "N", "N", "N", "N", "N", "N", "N", "N", "N", "Al", "Al", "Al", "Al", "Al", "Al", "Al", "Al", "Al", "N", "N", "N", "N", "N", "N", "N", "N", "N", "Al", "Al", "Al", "Al", "Al", "Al", "Al", "Al", "Al", "N", "N", "N", "N", "N", "N", "N", "N", "N", "Al", "Al", "Al", "Al", "Al", "Al", "Al", "Al", "Al", "Au", "Au", "Au", "Au", "Au", "Au", "Au", "Zn", "Zn", "Zn", "Zn", "Zn", "Zn", "Zn", "Zn", "Au", "Au", "Au", "Au", "Zn", "Zn", "Zn", "Zn", "Au", "Au", "Au", "Au", "Zn", "Zn", "Zn", "Zn", "Au", "Au", "Au", "Au", "Zn", "Zn", "Zn", "Zn"], "cartesian_positions_angstrom": [[1.059, 4.074, -14.452], [1.282, 1.071, -14.398], [3.886, 1.216, -14.252], [7.768, 0.548, -14.093], [-1.442, 4.614, -14.099], [3.655, 3.941, -14.322], [0.344, 6.883, -13.948], [4.913, 6.403, -13.783], [6.036, 2.622, -13.829], [1.494, 2.792, -12.302], [-1.546, 8.176, -12.215], [6.109, 0.227, -12.199], [-1.266, 2.688, -12.228], [3.06, 5.252, -12.21], [6.327, 5.157, -12.166], [0.172, 0.3, -12.126], [0.158, 5.117, -12.121], [4.207, 2.646, -12.092], [-1.57, 8.047, -10.254], [6.198, 0.03, -10.261], [3.097, 5.403, -10.255], [6.215, 5.348, -10.234], [-1.54, 2.685, -10.236], [-4.651, 8.082, -10.213], [0.006, 5.376, -10.197], [4.624, 2.69, -10.198], [1.556, 2.692, -10.089], [-0.002, 7.173, -9.691], [-3.113, 7.15, -9.68], [3.097, 7.196, -9.704], [6.211, 1.818, -9.684], [1.562, 4.49, -9.633], [4.643, 4.49, -9.665], [-1.544, 4.468, -9.654], [3.088, 1.767, -9.623], [-0.004, 1.8, -9.624], [-0.002, 7.178, -7.772], [-3.109, 7.164, -7.766], [3.099, 7.18, -7.78], [6.208, 1.802, -7.768], [4.65, 4.488, -7.759], [-1.553, 4.481, -7.748], [1.559, 4.494, -7.731], [3.106, 1.776, -7.728], [-0.009, 1.792, -7.725], [6.208, 0.007, -7.186], [-0.0, 5.386, -7.175], [4.656, 2.691, -7.175], [4.655, 8.064, -7.178], [1.552, 2.691, -7.171], [-1.556, 8.056, -7.167], [6.209, 5.376, -7.175], [3.105, 5.394, -7.169], [7.758, 2.69, -7.164], [-0.001, -0.004, -5.27], [-1.557, 2.69, -5.262], [-3.108, 5.378, -5.269], [3.104, -0.006, -5.264], [1.552, 2.691, -5.264], [-0.002, 5.382, -5.268], [6.21, 0.002, -5.275], [4.658, 2.692, -5.268], [3.107, 5.385, -5.265], [3.104, 7.176, -4.684], [6.209, 1.794, -4.685], [4.658, 4.484, -4.685], [-3.108, 7.17, -4.684], [-0.0, 1.792, -4.689], [-1.554, 4.484, -4.685], [0.0, 7.173, -4.684], [3.104, 1.792, -4.688], [1.552, 4.485, -4.688], [3.106, 7.173, -2.781], [6.212, 1.793, -2.781], [4.659, 4.483, -2.781], [-3.106, 7.173, -2.781], [0.0, 1.793, -2.781], [-1.553, 4.483, -2.781], [0.0, 7.173, -2.781], [3.106, 1.793, -2.781], [1.553, 4.483, -2.781], [0.0, 0.0, -2.193], [-1.553, 2.69, -2.193], [-3.106, 5.38, -2.193], [3.106, 0.0, -2.193], [1.553, 2.69, -2.193], [0.0, 5.38, -2.193], [6.212, 0.0, -2.193], [4.659, 2.69, -2.193], [3.106, 5.38, -2.193], [0.0, 0.0, -0.294], [-1.553, 2.69, -0.294], [-3.106, 5.38, -0.294], [3.106, 0.0, -0.294], [1.553, 2.69, -0.294], [0.0, 5.38, -0.294], [6.212, 0.0, -0.294], [4.659, 2.69, -0.294], [3.106, 5.38, -0.294], [3.106, 7.173, 0.294], [6.212, 1.793, 0.294], [4.659, 4.483, 0.294], [-3.106, 7.173, 0.294], [0.0, 1.793, 0.294], [-1.553, 4.483, 0.294], [0.0, 7.173, 0.294], [3.106, 1.793, 0.294], [1.553, 4.483, 0.294], [3.106, 7.173, 2.193], [6.212, 1.793, 2.193], [4.659, 4.483, 2.193], [-3.106, 7.173, 2.193], [0.0, 1.793, 2.193], [-1.553, 4.483, 2.193], [0.0, 7.173, 2.193], [3.106, 1.793, 2.193], [1.553, 4.483, 2.193], [0.0, 0.0, 2.781], [-1.553, 2.69, 2.781], [-3.106, 5.38, 2.781], [3.106, 0.0, 2.781], [1.553, 2.69, 2.781], [0.0, 5.38, 2.781], [6.212, 0.0, 2.781], [4.659, 2.69, 2.781], [3.106, 5.38, 2.781], [0.002, -0.005, 4.685], [-1.551, 2.684, 4.685], [-3.098, 5.376, 4.684], [3.113, -0.007, 4.683], [1.555, 2.685, 4.682], [0.003, 5.379, 4.685], [6.212, -0.006, 4.684], [4.666, 2.682, 4.683], [3.109, 5.378, 4.683], [3.104, 7.173, 5.274], [6.219, 1.781, 5.276], [4.664, 4.478, 5.256], [-3.1, 7.171, 5.266], [0.002, 1.788, 5.271], [-1.544, 4.476, 5.272], [0.006, 7.169, 5.286], [3.11, 1.786, 5.262], [1.554, 4.479, 5.264], [4.668, 4.474, 7.152], [-3.097, 7.169, 7.168], [3.114, 1.782, 7.159], [0.004, 1.782, 7.176], [3.104, 7.171, 7.18], [6.224, 1.77, 7.184], [1.56, 4.475, 7.163], [-1.537, 4.471, 7.177], [0.008, 7.165, 7.202], [4.669, 2.677, 7.73], [-3.095, 5.371, 7.728], [3.114, 5.373, 7.731], [-4.653, 8.056, 7.759], [1.564, 2.68, 7.741], [7.769, 2.678, 7.774], [3.109, -0.001, 7.772], [1.558, 8.056, 7.818], [0.016, 5.366, 7.781], [4.673, 2.688, 9.619], [6.215, 5.363, 9.619], [-4.651, 8.046, 9.668], [3.132, 5.364, 9.628], [1.566, 2.674, 9.639], [7.77, 2.671, 9.685], [3.096, 0.016, 9.683], [1.557, 8.041, 9.765], [0.038, 5.35, 9.696], [0.019, 1.775, 10.254], [4.681, 4.466, 10.181], [3.145, 1.807, 10.282], [-3.09, 7.131, 10.276], [3.129, 7.123, 10.313], [1.607, 4.465, 10.27], [6.186, 1.799, 10.343], [-1.561, 4.489, 10.296], [-0.045, 7.15, 10.37], [6.879, 3.312, 12.584], [4.801, 7.022, 12.593], [2.371, 3.104, 12.511], [4.726, 1.386, 12.612], [-1.601, 6.206, 12.381], [2.208, 5.929, 12.67], [0.007, 1.715, 12.808], [4.505, 4.356, 12.874], [2.323, 0.49, 13.247], [7.104, 0.454, 13.178], [0.1, 4.352, 13.095], [0.273, 7.151, 13.952], [3.614, 2.306, 14.972], [-3.152, 5.505, 14.287], [-1.137, 2.363, 15.05], [3.832, 4.896, 15.406], [5.899, 1.048, 15.586], [-0.88, 5.19, 15.445], [1.245, 1.191, 15.609], [6.284, 3.637, 16.173], [3.638, 7.764, 15.754], [1.478, 3.789, 15.816], [-1.132, 7.887, 16.159], [1.532, 6.368, 16.334], [4.239, 2.902, 17.593], [-3.41, 6.569, 16.575], [-0.526, 3.155, 17.485], [4.159, 5.592, 18.206], [6.667, 1.839, 18.54], [-0.297, 5.72, 18.379], [2.016, 1.662, 18.268], [-0.133, 8.337, 18.519], [1.9, 4.292, 18.567], [4.289, 8.422, 18.267], [6.622, 4.59, 18.642], [2.062, 7.053, 18.924], [4.682, 3.47, 20.128], [-2.442, 7.211, 18.874], [0.122, 2.782, 20.022]]}}, {"contact_face": "(111)", "contact_strains_percent": [6.6, 6.6], "area_angstrom2": 58.5, "formula": "Al63Au20N63Zn22", "electron_barrier_eV": 2.21, "hole_barrier_eV": 3.4, "interface_energy_J_per_m2": 1.26, "rough_electron_barrier_at_the_opposite_face_eV": 3.09, "k_mesh": [4, 4, 1], "largest_force_eV_per_angstrom": 0.109, "relaxation_settled": true, "thickest_mixed_layer_angstrom": 0.0, "contact_atoms": 42, "contact_atoms_over_3.6_angstrom_from_the_semiconductors": 26, "structure_from_the_learned_potential": {"lattice_angstrom": [[-1.553, 8.069, 0.0], [-6.212, -5.38, 0.0], [1.472, -3.013, 34.512]], "species": ["Au", "Au", "Au", "Zn", "Au", "Au", "Zn", "Zn", "Zn", "Zn", "Zn", "Zn", "N", "N", "N", "N", "N", "N", "N", "Al", "Al", "Al", "Al", "Al", "Al", "Al", "N", "N", "N", "N", "N", "N", "N", "Al", "Al", "Al", "Al", "Al", "Al", "Al", "N", "N", "N", "N", "N", "N", "N", "Al", "Al", "Al", "Al", "Al", "Al", "Al", "N", "N", "N", "N", "N", "N", "N", "Al", "Al", "Al", "Al", "Al", "Al", "Al", "N", "N", "N", "N", "N", "N", "N", "Al", "Al", "Al", "Al", "Al", "Al", "Al", "N", "N", "N", "N", "N", "N", "N", "Al", "Al", "Al", "Al", "Al", "Al", "Al", "N", "N", "N", "N", "N", "N", "N", "Al", "Al", "Al", "Al", "Al", "Al", "Al", "N", "N", "N", "N", "N", "N", "N", "Al", "Al", "Al", "Al", "Al", "Al", "Al", "N", "N", "N", "N", "N", "N", "N", "Al", "Al", "Al", "Al", "Al", "Al", "Al", "Au", "Au", "Au", "Au", "Au", "Au", "Zn", "Zn", "Zn", "Zn", "Zn", "Zn", "Au", "Au", "Au", "Zn", "Zn", "Zn", "Au", "Au", "Au", "Zn", "Zn", "Zn", "Au", "Au", "Au", "Zn", "Zn", "Zn"], "cartesian_positions_angstrom": [[-1.72, -0.946, -14.187], [-5.35, 1.554, -14.209], [-6.381, -2.175, -14.032], [-2.627, 1.767, -14.338], [-4.805, 4.55, -14.032], [-7.534, 2.556, -12.355], [-6.294, -0.023, -12.298], [-4.808, -2.862, -12.149], [-3.168, 5.489, -12.18], [-1.643, 2.54, -12.127], [-2.991, 0.172, -12.222], [-4.662, 2.76, -12.143], [-6.215, -0.012, -10.307], [-4.664, -2.697, -10.234], [-3.111, 5.38, -10.255], [-6.201, -5.382, -10.17], [-3.109, 0.005, -10.278], [-1.557, 2.681, -10.214], [-4.645, 2.691, -10.214], [-4.665, -0.895, -9.698], [-4.661, 4.484, -9.649], [-1.549, 4.486, -9.677], [-6.206, 1.775, -9.67], [-6.21, -3.595, -9.636], [-1.552, -0.892, -9.67], [-3.108, 1.787, -9.637], [-4.659, -0.894, -7.795], [-4.656, 4.484, -7.765], [-1.552, 4.485, -7.782], [-6.204, 1.781, -7.771], [-6.21, -3.584, -7.752], [-1.561, -0.899, -7.775], [-3.106, 1.788, -7.757], [-4.661, 2.688, -7.168], [-4.656, -2.685, -7.171], [-3.103, 5.38, -7.171], [-6.209, -0.005, -7.173], [-1.553, 2.692, -7.168], [-3.11, -0.005, -7.168], [-7.763, 2.683, -7.18], [-4.657, -2.688, -5.275], [-6.21, -0.004, -5.277], [-3.108, -0.003, -5.275], [-4.66, 2.688, -5.273], [-0.0, -0.004, -5.279], [-1.554, 2.691, -5.274], [-3.103, 5.379, -5.276], [-6.211, -3.588, -4.683], [-1.552, 4.482, -4.678], [-4.659, -0.898, -4.676], [-6.213, 1.791, -4.681], [-1.553, -0.897, -4.68], [-3.107, 1.792, -4.68], [-4.658, 4.482, -4.68], [-6.212, -3.586, -2.781], [-1.553, 4.483, -2.781], [-4.659, -0.897, -2.781], [-6.212, 1.793, -2.781], [-1.553, -0.897, -2.781], [-3.106, 1.793, -2.781], [-4.659, 4.483, -2.781], [-4.659, -2.69, -2.193], [-6.212, 0.0, -2.193], [-3.106, 0.0, -2.193], [-4.659, 2.69, -2.193], [0.0, 0.0, -2.193], [-1.553, 2.69, -2.193], [-3.106, 5.38, -2.193], [-4.659, -2.69, -0.294], [-6.212, 0.0, -0.294], [-3.106, 0.0, -0.294], [-4.659, 2.69, -0.294], [0.0, 0.0, -0.294], [-1.553, 2.69, -0.294], [-3.106, 5.38, -0.294], [-6.212, -3.586, 0.294], [-1.553, 4.483, 0.294], [-4.659, -0.897, 0.294], [-6.212, 1.793, 0.294], [-1.553, -0.897, 0.294], [-3.106, 1.793, 0.294], [-4.659, 4.483, 0.294], [-6.212, -3.586, 2.193], [-1.553, 4.483, 2.193], [-4.659, -0.897, 2.193], [-6.212, 1.793, 2.193], [-1.553, -0.897, 2.193], [-3.106, 1.793, 2.193], [-4.659, 4.483, 2.193], [-4.659, -2.69, 2.781], [-6.212, 0.0, 2.781], [-3.106, 0.0, 2.781], [-4.659, 2.69, 2.781], [0.0, 0.0, 2.781], [-1.553, 2.69, 2.781], [-3.106, 5.38, 2.781], [-4.657, -2.69, 4.692], [-6.212, -0.002, 4.693], [-3.106, 0.004, 4.692], [-4.655, 2.689, 4.689], [0.002, 0.001, 4.694], [-1.556, 2.69, 4.69], [-3.107, 5.38, 4.691], [-6.215, -3.58, 5.256], [-1.556, 4.481, 5.261], [-4.656, -0.896, 5.26], [-6.206, 1.793, 5.254], [-1.556, -0.896, 5.256], [-3.105, 1.796, 5.271], [-4.659, 4.479, 5.262], [-1.555, -0.894, 7.17], [-6.204, 1.791, 7.168], [-6.215, -3.574, 7.172], [-4.66, 4.473, 7.181], [-4.648, -0.895, 7.179], [-1.56, 4.482, 7.179], [-3.103, 1.799, 7.201], [-6.206, -5.374, 7.694], [-6.213, -0.005, 7.713], [-4.654, -2.691, 7.728], [-3.114, 5.383, 7.73], [-4.663, 2.685, 7.76], [-3.099, 0.005, 7.746], [-1.55, 2.697, 7.757], [-7.743, 2.698, 9.604], [-6.219, -0.019, 9.632], [-3.128, 5.404, 9.658], [-4.652, -2.69, 9.657], [-3.089, 0.003, 9.695], [-4.682, 2.667, 9.719], [-1.543, 2.703, 9.713], [-6.256, 1.751, 10.24], [-4.661, -0.896, 10.223], [-6.191, -3.597, 10.247], [-1.51, -0.868, 10.236], [-1.584, 4.512, 10.268], [-4.66, 4.474, 10.294], [-3.104, 1.801, 10.309], [-1.209, 5.901, 12.52], [-4.477, -3.322, 12.643], [-0.504, 0.446, 12.506], [-3.326, 4.121, 12.633], [-4.918, -0.615, 12.761], [-3.036, 1.397, 12.865], [-0.83, 3.096, 12.997], [-2.353, -1.38, 13.023], [-5.507, 2.248, 13.075], [-4.475, 4.979, 15.062], [-6.021, 0.505, 15.138], [-1.32, 1.367, 15.32], [-6.518, 3.159, 15.403], [-1.789, 4.069, 15.284], [-3.308, -0.452, 15.296], [-3.931, 2.26, 15.315], [-5.461, -2.27, 15.332], [-2.343, 6.731, 15.514], [-0.606, 0.297, 17.814], [-3.814, 3.962, 17.414], [-5.262, -0.612, 17.426], [-5.752, 2.13, 17.81], [-1.135, 3.027, 17.749], [-2.696, -1.469, 17.821], [-3.19, 1.256, 17.71], [-4.796, -3.234, 18.246], [-1.65, 5.666, 17.959], [-0.669, 1.756, 20.055], [-4.331, 4.233, 20.021], [-5.81, 0.357, 19.799]]}, "structure_relaxed_in_r2scan": {"lattice_angstrom": [[-1.553, 8.069, 0.0], [-6.212, -5.38, 0.0], [1.353, -2.911, 34.537]], "species": ["Au", "Au", "Au", "Zn", "Au", "Au", "Zn", "Zn", "Zn", "Zn", "Zn", "Zn", "N", "N", "N", "N", "N", "N", "N", "Al", "Al", "Al", "Al", "Al", "Al", "Al", "N", "N", "N", "N", "N", "N", "N", "Al", "Al", "Al", "Al", "Al", "Al", "Al", "N", "N", "N", "N", "N", "N", "N", "Al", "Al", "Al", "Al", "Al", "Al", "Al", "N", "N", "N", "N", "N", "N", "N", "Al", "Al", "Al", "Al", "Al", "Al", "Al", "N", "N", "N", "N", "N", "N", "N", "Al", "Al", "Al", "Al", "Al", "Al", "Al", "N", "N", "N", "N", "N", "N", "N", "Al", "Al", "Al", "Al", "Al", "Al", "Al", "N", "N", "N", "N", "N", "N", "N", "Al", "Al", "Al", "Al", "Al", "Al", "Al", "N", "N", "N", "N", "N", "N", "N", "Al", "Al", "Al", "Al", "Al", "Al", "Al", "N", "N", "N", "N", "N", "N", "N", "Al", "Al", "Al", "Al", "Al", "Al", "Al", "Au", "Au", "Au", "Au", "Au", "Au", "Zn", "Zn", "Zn", "Zn", "Zn", "Zn", "Au", "Au", "Au", "Zn", "Zn", "Zn", "Au", "Au", "Au", "Zn", "Zn", "Zn", "Au", "Au", "Au", "Zn", "Zn", "Zn"], "cartesian_positions_angstrom": [[-1.629, -0.984, -14.142], [-5.058, 1.392, -14.086], [-6.339, -2.266, -14.023], [-2.369, 1.617, -14.4], [-4.773, 4.496, -14.023], [-7.539, 2.595, -12.326], [-6.36, 0.017, -12.279], [-4.778, -2.89, -12.124], [-3.139, 5.365, -12.176], [-1.596, 2.535, -12.112], [-3.084, 0.255, -12.262], [-4.757, 2.83, -12.086], [-6.23, -0.003, -10.288], [-4.67, -2.688, -10.206], [-3.121, 5.39, -10.239], [-6.206, -5.366, -10.144], [-3.121, 0.017, -10.299], [-1.568, 2.688, -10.196], [-4.658, 2.7, -10.17], [-4.671, -0.883, -9.707], [-4.666, 4.498, -9.635], [-1.56, 4.494, -9.672], [-6.22, 1.784, -9.657], [-6.218, -3.583, -9.625], [-1.565, -0.878, -9.692], [-3.116, 1.789, -9.642], [-4.664, -0.886, -7.786], [-4.661, 4.49, -7.742], [-1.559, 4.49, -7.766], [-6.213, 1.784, -7.751], [-6.216, -3.576, -7.732], [-1.57, -0.891, -7.773], [-3.11, 1.79, -7.747], [-4.666, 2.69, -7.168], [-4.662, -2.676, -7.17], [-3.108, 5.39, -7.17], [-6.214, -0.002, -7.17], [-1.56, 2.696, -7.165], [-3.114, -0.001, -7.168], [-7.772, 2.688, -7.182], [-4.661, -2.684, -5.269], [-6.212, -0.002, -5.269], [-3.11, -0.0, -5.268], [-4.662, 2.692, -5.267], [-0.005, -0.0, -5.274], [-1.558, 2.694, -5.266], [-3.106, 5.383, -5.269], [-6.214, -3.585, -4.686], [-1.554, 4.485, -4.68], [-4.661, -0.895, -4.678], [-6.216, 1.794, -4.685], [-1.554, -0.895, -4.682], [-3.11, 1.795, -4.682], [-4.661, 4.486, -4.684], [-6.212, -3.586, -2.781], [-1.553, 4.483, -2.781], [-4.659, -0.897, -2.781], [-6.212, 1.793, -2.781], [-1.553, -0.897, -2.781], [-3.106, 1.793, -2.781], [-4.659, 4.483, -2.781], [-4.659, -2.69, -2.193], [-6.212, 0.0, -2.193], [-3.106, 0.0, -2.193], [-4.659, 2.69, -2.193], [0.0, 0.0, -2.193], [-1.553, 2.69, -2.193], [-3.106, 5.38, -2.193], [-4.659, -2.69, -0.294], [-6.212, 0.0, -0.294], [-3.106, 0.0, -0.294], [-4.659, 2.69, -0.294], [0.0, 0.0, -0.294], [-1.553, 2.69, -0.294], [-3.106, 5.38, -0.294], [-6.212, -3.586, 0.294], [-1.553, 4.483, 0.294], [-4.659, -0.897, 0.294], [-6.212, 1.793, 0.294], [-1.553, -0.897, 0.294], [-3.106, 1.793, 0.294], [-4.659, 4.483, 0.294], [-6.212, -3.586, 2.193], [-1.553, 4.483, 2.193], [-4.659, -0.897, 2.193], [-6.212, 1.793, 2.193], [-1.553, -0.897, 2.193], [-3.106, 1.793, 2.193], [-4.659, 4.483, 2.193], [-4.659, -2.69, 2.781], [-6.212, 0.0, 2.781], [-3.106, 0.0, 2.781], [-4.659, 2.69, 2.781], [0.0, 0.0, 2.781], [-1.553, 2.69, 2.781], [-3.106, 5.38, 2.781], [-4.66, -2.692, 4.686], [-6.215, -0.005, 4.687], [-3.109, 0.004, 4.686], [-4.659, 2.687, 4.683], [-0.002, 0.0, 4.688], [-1.559, 2.688, 4.685], [-3.112, 5.378, 4.685], [-6.217, -3.582, 5.266], [-1.56, 4.48, 5.266], [-4.658, -0.899, 5.268], [-6.209, 1.791, 5.263], [-1.56, -0.898, 5.262], [-3.11, 1.794, 5.279], [-4.663, 4.476, 5.272], [-1.563, -0.896, 7.163], [-6.21, 1.787, 7.166], [-6.221, -3.578, 7.172], [-4.667, 4.467, 7.18], [-4.655, -0.901, 7.174], [-1.569, 4.48, 7.17], [-3.113, 1.795, 7.195], [-6.214, -5.382, 7.713], [-6.222, -0.012, 7.732], [-4.66, -2.696, 7.754], [-3.122, 5.381, 7.75], [-4.671, 2.681, 7.789], [-3.107, 0.0, 7.767], [-1.561, 2.695, 7.774], [-7.755, 2.685, 9.602], [-6.227, -0.034, 9.625], [-3.142, 5.402, 9.65], [-4.662, -2.697, 9.663], [-3.102, 0.002, 9.689], [-4.692, 2.662, 9.725], [-1.558, 2.699, 9.697], [-6.265, 1.738, 10.254], [-4.67, -0.902, 10.238], [-6.211, -3.604, 10.24], [-1.524, -0.877, 10.252], [-1.599, 4.507, 10.293], [-4.666, 4.473, 10.328], [-3.11, 1.797, 10.326], [-1.207, 6.027, 12.51], [-4.347, -3.26, 12.746], [-0.434, 0.599, 12.521], [-3.219, 4.136, 12.594], [-4.912, -0.566, 12.751], [-3.012, 1.413, 12.864], [-0.779, 3.18, 12.949], [-2.322, -1.296, 12.973], [-5.462, 2.27, 13.04], [-4.455, 4.899, 15.06], [-6.076, 0.468, 15.144], [-1.36, 1.334, 15.483], [-6.551, 3.12, 15.377], [-1.799, 3.96, 15.274], [-3.263, -0.542, 15.336], [-3.972, 2.17, 15.365], [-5.448, -2.326, 15.325], [-2.333, 6.66, 15.427], [-0.515, 0.333, 17.886], [-3.798, 3.986, 17.449], [-5.206, -0.584, 17.403], [-5.724, 2.178, 17.815], [-1.106, 3.086, 17.785], [-2.655, -1.417, 17.845], [-3.13, 1.293, 17.781], [-4.777, -3.131, 18.413], [-1.608, 5.694, 17.9], [-0.678, 1.851, 20.109], [-4.339, 4.11, 20.013], [-5.716, 0.226, 19.793]]}}], "notes_on_the_results": {"notes": ["the search could add or remove atoms at the chemical potentials given, as if from a reservoir, and the interface energy includes what that gained; had the two crystals been their only source, with pure elements left over, the same cells would give 1.46 J/m², or less if those elements reacted in turn", "in cells 1 and 2 the thin contact has sheared, changed its structure or lost its order, as most atoms in its middle have left its crystal's sites, and the interface energy includes what that gained"]}, "run_times": ["structure search with the learned potential PET-MAD, 2 runs (170 to 219 atoms): 759 to 956 s each on 16 vCPUs (AMD EPYC).", "r²SCAN relaxation in our DFT code (219 atoms): 697 s on 16 vCPUs (Intel Xeon).", "r²SCAN single point in our DFT code (219 atoms): 2,960 s on 16 vCPUs (Intel Xeon).", "structure search with the learned potential PET-MAD, 2 runs (168 to 219 atoms): 1,311 to 1,764 s each on 16 vCPUs (AMD EPYC).", "r²SCAN relaxation of a contact's cell in our DFT code (168 atoms): 259 s on 16 vCPUs (Intel Xeon).", "r²SCAN single point of a contact's cell in our DFT code (168 atoms): 195 s on 16 vCPUs (Intel Xeon).", "r²SCAN single point of the bulk semiconductor in our DFT code (4 atoms): 5 s on 16 vCPUs (Intel Xeon).", "r²SCAN single points of the bulk references in our DFT code, 3 runs (1 to 4 atoms): 5 s each on 8 vCPUs (AMD EPYC, Intel Xeon).", "r²SCAN single points of the bulk references in our DFT code, 3 runs (1 to 2 atoms): 4 to 7 s each on 16 vCPUs (AMD EPYC, Intel Xeon)."]}